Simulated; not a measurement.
{"formula": "Nb4Mn2Si5", "space_group": "Ibam", "property": "orbital make-up of the electronic states", "method": {"name": "r²SCAN, with Löwdin's projections of the states", "program": "our DFT code", "known_error": "In our tests on 61 crystals, our DFT code and VASP agreed within 0.05 eV on a centre and 1 point on a share nine times in ten, but another choice of orbitals often changes a share by 10 to 60% of itself, and typically moves a centre by 0.1 eV, or by 0.3 for an early metal's d and 0.7 for a metal's p."}, "notes": ["Our DFT code projects the states on free atoms' orbitals, made orthogonal by Löwdin's method, and our own script averages over energy, so counts and shares are approximate.", "A shell's centre is the mean energy of the middle 80% of its filled states, over all its element's atoms, and its marks are the means around their 10% and 90% points. Its count includes its share of the bonds, so a formally empty shell has one too.", "Energies are from the Fermi level, and states are counted down to −12 eV, or −17 for Nb 4d and Si 3p. A shell may have gaps between its marks, so its centre is a mean and needn't be a level. Weight in a distant band can pull a mark far out, and the centre too.", "Densities of states are of both spins, and are converged to about 5%, except beside narrow peaks and in dips. Those at the Fermi level are averaged over about 0.1 eV, so beside a steep edge they take in its tail.", "The rest of the states lies in shells that aren't named, such as most elements' outer s, or in no orbital, as between the atoms. Most metals' empty p shells aren't projected on, so their neighbours' counts and shares take in part of that weight.", "The remaining notes are on the crystal's structure and ground state.", "r²SCAN can give a metal moments that are too large, or that the real one lacks, and can choose the wrong order."], "structure": {"cell": {"a": 7.91, "b": 16.14, "c": 4.986}, "sites": [["Nb", "8j", 0.1128, 0.1417, 0], ["Nb", "8j", 0.2438, 0.4368, 0], ["Mn", "8g", 0, 0.3062, 0.25], ["Si", "4a", 0, 0, 0.25], ["Si", "8j", 0.0814, 0.5704, 0], ["Si", "8j", 0.2045, 0.782, 0]], "relaxed_in": "r²SCAN", "starting_structure": "a calculated one from the Alexandria database"}, "values": {"filled_shells": {"Nb 4d": {"electrons_per_atom": 4.5, "centre_eV": -2.76, "lower_mark_eV": -6.7, "upper_mark_eV": -0.6}, "Mn 3d": {"electrons_per_atom": 5.9, "centre_eV": -2.51, "lower_mark_eV": -4.7, "upper_mark_eV": -0.8}, "Si 3p": {"electrons_per_atom": 2.8, "centre_eV": -3.99, "lower_mark_eV": -7.5, "upper_mark_eV": -1.7}}, "states_at_the_fermi_level_per_eV_per_atom": 0.41, "mean_states_per_eV_per_atom_in_ranges_from_the_fermi_level": {"−1.5 to 0 eV": 0.59, "−0.3 to 0 eV": 0.46, "0 to 0.3 eV": 0.46, "0 to 1.5 eV": 0.58}, "shares_at_the_fermi_level_percent": {"Nb 4d": 59, "Mn 3d": 23, "Si 3p": 11, "the rest": 7}, "states_at_the_fermi_level_per_eV_per_atom_of_its_element": {"Nb 4d": 0.67, "Mn 3d": 0.53, "Si 3p": 0.097}}, "ground_state": {"method": "r²SCAN", "program": "our DFT code", "energy_above_hull_meV_per_atom": 23, "magnetic_order": "antiferromagnetic"}, "notes_on_the_results": {"notes": ["Within 1.5 eV of the Fermi level the density of states, per eV and atom and averaged over about 0.1 eV, is highest (1.00) at the lower end of that range. Within 1.5 eV of the Fermi level it is lowest (0.41) at −0.60 eV."]}, "run_times": {"this_property": ["Our DFT code, r²SCAN single point with density of states (22 atoms, 8×8×8 k-mesh, 14×14×14 k-mesh for the density of states, spin-polarised): 13 min on 16 vCPUs (AMD EPYC)."]}}